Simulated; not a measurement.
{"formula": "Ba3PtN", "space_group": "P2_1/m", "property": "magnetic ground state among collinear orders", "method": {"name": "r²SCAN+rVV10", "program": "dft", "known_error": "On metals with no moment on V to Ni or in an f shell in our tests, it told rightly whether a magnet has a net moment or is an antiferromagnet in 4 of 7, gave moments to 7 of 18 that have no magnetic order, and made weak magnets' moments several times too large. Its competing phases and elements may have used any of our builds. Put on one zero, their energies agreed within 0.13 meV per atom in nine of ten, but about one magnetic run in fifty ended in another state."}, "notes": ["The moments are spins alone, and a site's is that within a sphere whose radius is about 0.4 of its atom's shortest bond.", "A label such as Ba2 counts that element's sites, in the structure's order."], "caution": "Some of these results are doubtful; see the notes after them.", "structure": {"cell": {"a": 7.398, "b": 4.569, "c": 11.257, "beta": 105.2}, "sites": [["Ba", "2e", 0.1549, 0.25, 0.1023], ["Ba", "2e", 0.2838, 0.25, 0.7763], ["Ba", "2e", 0.74, 0.25, 0.6135], ["Pt", "2e", 0.5121, 0.25, 0.3294], ["N", "2e", 0.9837, 0.25, 0.8355]], "relaxed_in": "r²SCAN+rVV10", "starting_structure": "a calculated one from the Alexandria database"}, "values": {"magnetic_order": "antiferromagnetic", "kind_of_order_is_decided_in_this_method": true, "net_moment_μB_per_formula_unit": 0.0, "site_moments_μB": {"Ba2": [0.01, -0.01]}, "list_of_orders": [{"order": "the ground state's order (spins opposed in half of the Ba2–Pt pairs at 3.13 Å)", "energy_meV_per_magnetic_atom": -11.8}, {"order": "spins opposed in none of the Ba2–N pairs at 2.48 Å, all of the Ba3–N pairs at 2.69 Å, half of the Ba2–Pt pairs at 3.13 Å, half of the N–N pairs at 4.26 Å and half of the Ba3–Ba3 pairs at 4.42 Å", "energy_meV_per_magnetic_atom": -9.2}, {"order": "spins opposed in all of the Ba2–N pairs at 2.48 Å and half of the N–N pairs at 4.26 Å", "energy_meV_per_magnetic_atom": -4.6}, {"order": "parallel spins", "energy_meV_per_magnetic_atom": 0}]}, "ground_state": {"method": "r²SCAN+rVV10", "program": "dft", "energy_above_hull_meV_per_atom": 119}, "notes_on_the_results": {"notes": ["By their coarse meshes of k-points, the list's energies can be several meV off.", "Spins are opposed in half of the Pt–Pt pairs at 4.51 Å and in all at 4.57 Å. Each spin is spread over several atoms or lies between them. The spin density's absolute value adds up to 0.58 μB per formula unit, and the moments within atomic spheres, without their signs, to 0.02. The state that counts as parallel spins has a net moment of 0.52 μB per formula unit. DFT often gives a metal weak moments that the real one lacks, so this one's may not be real.", "This is the lowest state found from 21 collinear starts. The list's distances and energies, per Pt, are from rougher runs with fewer k-points, on the structure relaxed from parallel spins. With the two compared states relaxed and with the full k-points, this state lies 14.8 meV per Pt below parallel spins. Most of the moment lies outside the spheres of the atoms that count as magnetic, so these energies aren't couplings between those atoms' spins. The list leaves out the starts that lost their opposed spins, or that were compared only on other k-points, and some higher states.", "In its magnetic order, a distortion strains the crystal by up to 1.3% and shifts atoms by up to 0.07 Å, which is averaged out in the structure that is given.", "Its bands and formation energy have no values with spin–orbit coupling, since the further runs for that didn't find the crystal's magnetic state again.", "The ground state's bands, in r²SCAN+rVV10, touch or overlap only slightly, and that functional can close a real gap.", "The ground state leaves out spin–orbit coupling, which would change its few states at the Fermi level."]}}